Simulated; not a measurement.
{"title": "On chlorinated monoclinic HfO₂(-111), with 9.2 Cl per nm², one Hf atom takes 1 N₂H₄", "sort": "ligand addition", "process": "A model of a step in thermal atomic layer etching. Materials and reagents are varied systematically, so this pair needn't be a known or workable etch.", "surface": "chlorinated monoclinic HfO₂(-111), with 9.2 Cl per nm². The reacting atom is one of the top Hf atoms, chosen for its bonds to Cl. As prepared it has 4 O and 3 Cl as neighbours, of which no Cl is terminal. But the starting surface here is a rebuilt form that a search found, 0.76 eV below the prepared one in r²SCAN+rVV10, in which the Hf atom has already come out onto the surface, 3.2 Å from its site, and has 5 Cl and 1 O as neighbours. Some O and Cl have also changed sites.", "notation": "Each energy is that of its equation's right side less the left, so it's negative where energy is released. What isn't in square brackets is a gas.", "series": [{"series": "On chlorides, heavier halides and chlorinated surfaces, a metal atom takes 1 N₂H₄", "what_changes": "the surface", "here": "chlorinated monoclinic HfO₂(-111), with 9.2 Cl per nm²"}, {"series": "On chlorinated monoclinic HfO₂(-111), with 9.2 Cl per nm², one Hf atom takes 1 of a neutral base", "what_changes": "the ligand", "here": "N₂H₄"}, {"series": "On chlorinated monoclinic HfO₂(-111), with 9.2 Cl per nm², one Hf atom takes one N₂H₄ after another", "what_changes": "their number", "here": 1}], "method": {"slab": "The slab was cut from the bulk crystal, with 3 trilayers, of which the lowest is held. Some of the top layer's O were each exchanged for two Cl, at places that were sought with the learned potential PET-MAD and ranked in r²SCAN+rVV10. Its back has the same ending, which is held too. For this record DFT relaxed all but the 42 held atoms of the slab's 120 (Hf₃₆O₆₀Cl₂₄), in a periodic cell of 11.87 by 12.09 Å at 114° (1.31 nm²) that is 30 Å high.", "dft": "Plane-wave PAW DFT in our DFT code, with a cutoff of 570 eV (around which the plane waves fade out), the Γ point alone, Gaussian smearing of 0.02 eV and a dipole correction. Each gas is one molecule in a box, at the same cutoff. Structures were converged on r²SCAN+rVV10's own forces, to 0.03 eV/Å unless a doubt says otherwise, by our optimiser, in which a learned potential only chooses the next point. Each energy is then a single point with a search for lower electronic states, magnetic ones included. The values in HSE06-D3(BJ), rev-vdW-DF2, RPBE and ωB97M-V are such single points on r²SCAN+rVV10's structures, and not those methods' own minima or saddles. RPBE has no dispersion term, so can put a state that dispersion binds, as it does a large adsorbed molecule, far too high.", "search": "Each changed surface was searched with the potential PET-MAD-S 1.6, learned from r²SCAN without spin, with D3(BJ) added, in 288 to 528 relaxations from random starts, short hot dynamics, ligands placed anew and hops of anions. Only forms in which every ligand is whole and bonded to the reacting atom, and no other metal atom has moved by over 1.6 Å, were counted. Those counts include a deeper search, from new starts and with more moves of anions, for the starting surface, the surface with 1 N₂H₄ on its Hf atom and the surface without its Hf atom and 4 Cl. The prepared surface stays the start unless DFT puts another form over 0.1 eV lower. The vacancy was also searched without the limit on moves, which gained 0.1 eV at most. More starts were then made from these states' forms and their relatives' (with other ligands, or more or fewer, on this slab or a like one), and most were first relaxed and ranked with a second learned potential. Such a start led DFT to the given form of [the starting surface]. This record's counts and times leave out that ranking, and the starts that weren't kept. Molecules' shapes and spins were searched with the learned potential OrbMol-v2. DFT relaxed the lowest one or few of each, and its own lowest is given. A lower form may exist."}, "known_errors": ["This sort of step hasn't been checked against measurements on surfaces.", "A search with twice the effort and another seed led DFT to a form of one of the changed surfaces over 0.1 eV lower in 11 of 46 repeated cases (by up to 1.33 eV). Those repeats were made without any deeper search. On halides, slabs with 1.5 to 2.1 times the atoms changed 12 cases' energies by 0.076 eV on average (2.1% of their mean size), and by at most 0.22. VASP, on the same structures and where it found the same total moments, changed 26 cases' energies by 0.035 eV on average (1.3% of their mean size), and by at most 0.18. A finer k-mesh changed 24 cases' energies by 0.007 eV on average (0.2% of their mean size), and by at most 0.08.", "With two or more ligands on the atom, one search alone can miss a far lower form. ", "Molecules and crystals passed our check of the changes between like cases, against measured or tabulated enthalpies, which include the vibrations that these energies lack. r²SCAN+rVV10's mean errors, with their shares of the enthalpies' mean size, were 0.17 eV (5%) for 19 sublimations of halides, 0.10 eV (9%) for 13 gaseous dimers and adducts, 0.31 eV (33%) for 9 gas reactions that each exchange two to four F for Cl (half of it from InF₃ alone) and 0.33 eV (35%) for 4 reactions that form gaseous acetylacetonates. In the first two groups its values mostly lie above the enthalpies. On r²SCAN+rVV10's structures the four shares were 4, 8, 50 and 52% in HSE06-D3(BJ); 11, 10, 39 and 46% in rev-vdW-DF2; 43, 42, 41 and 53% in RPBE; 4, 5, 35 and 24% in ωB97M-V.", "Energies are electronic ones, extrapolated to no smearing, with no zero-point, thermal or entropy terms and no spin–orbit coupling. They hold for this slab and coverage, and the slab's size wasn't varied for this case.", "These are differences between minima. No barrier was calculated, nor any decomposition of the ligands, and each gas is the one written molecule, though some would condense or form larger ones."], "doubts": ["Its Cl are crowded, as close as about 3 Å, so taking one off also releases strain."], "values": [{"quantity": "energy to take up the last ligand", "definition": "[the starting surface] + N₂H₄ → [the surface with 1 N₂H₄ on its Hf atom]", "eV": {"r²SCAN+rVV10": -1.18, "HSE06-D3(BJ)": -1.07, "rev-vdW-DF2": -1.12, "RPBE": -0.92, "ωB97M-V": -1.02}, "agreement": "The 4 methods with dispersion agree on the sign, and span 0.16 eV, or 14% of r²SCAN+rVV10's value. RPBE, without dispersion, has the same sign as r²SCAN+rVV10."}, {"quantity": "energy for the atom to leave with its ligands", "definition": "[the surface with 1 N₂H₄ on its Hf atom] → [the surface without its Hf atom and 4 Cl] + HfCl₄(N₂H₄)", "eV": {"r²SCAN+rVV10": 2.31, "HSE06-D3(BJ)": 2.53, "rev-vdW-DF2": 1.97, "ωB97M-V": 2.41}}, {"quantity": "energy for the atom to leave as its plain halide", "definition": "[the starting surface] → [the surface without its Hf atom and 4 Cl] + HfCl₄", "eV": {"r²SCAN+rVV10": 2.27, "HSE06-D3(BJ)": 2.53, "rev-vdW-DF2": 1.85, "RPBE": 0.02, "ωB97M-V": 2.51}, "agreement": "The 4 methods with dispersion agree on the sign, and span 0.68 eV, or 30% of r²SCAN+rVV10's value."}, {"quantity": "energy of the whole removal from this site", "definition": "[the starting surface] + N₂H₄ → [the surface without its Hf atom and 4 Cl] + HfCl₄(N₂H₄)", "eV": {"r²SCAN+rVV10": 1.12, "HSE06-D3(BJ)": 1.46, "rev-vdW-DF2": 0.85, "RPBE": -0.6, "ωB97M-V": 1.39}, "agreement": "The 4 methods with dispersion agree on the sign, and span 0.61 eV, or 54% of r²SCAN+rVV10's value. RPBE, without dispersion, has the opposite sign to r²SCAN+rVV10."}], "notes": ["With 1 N₂H₄, 1 of the surface's own O has changed site. That state's energy includes this, on which the methods can differ much.", "With 1 N₂H₄, the Hf atom has moved 4.6 Å from its place in the rebuilt surface, and is already partly removed.", "Around the vacancy, 1 of the surface's own O has changed site. That state's energy includes this, on which the methods can differ much."], "states": {"about": "All of these are r²SCAN+rVV10's, unless a key names another method. An atom's number is its place in the cell, and a bonded neighbour is any atom within about 1.3 times the sum of the covalent radii. A slab's gap and edges are those of the whole thin slab at its k-points, surface states and underside included, so they aren't the material's own. Where a molecule has no bound empty level, its LUMO is a state of its box. The dipole is the whole cell's, and is positive where its positive end is on top. Numbers differ from state to state. Positions are those of the reacting atom, its ligands and their bonded neighbours, or of the atoms around a vacancy, with the vacuum along +z.", "each": [{"state": "the starting surface", "formula": "Hf₃₆O₆₀Cl₂₄", "other_starts_relaxed_by_dft_lie_higher_by_eV": [0.72, 0.72, 0.75, 0.76], "bonded_neighbours_Å": {"Hf107": "O104 2.06, Cl109 2.29, Cl110 2.34, Cl120 2.50, Cl114 2.52, Cl116 2.86"}, "bonds_that_tie_it_to_the_surface_Å": {"Hf107": [2.06, 2.5, 2.52, 2.86]}, "bader_charges_e": {"Hf107": 2.5}, "gap_eV": {"r²SCAN+rVV10": 3.55, "HSE06-D3(BJ)": 4.51}, "band_edges_from_the_vacuum_eV": {"r²SCAN+rVV10": {"highest_filled": -7.9, "lowest_empty": -4.36}, "HSE06-D3(BJ)": {"highest_filled": -8.5, "lowest_empty": -4.0}}, "dipole_e_Å": -0.1, "positions_Å": "O104 6.71 9.08 15.71; Hf107 6.29 8.54 17.65; Cl109 7.94 8.76 19.23; Cl110 4.61 7.65 19.00; Cl114 7.03 6.25 16.92; Cl116 3.93 8.69 16.04; Cl120 5.54 10.93 17.63"}, {"state": "the surface with 1 N₂H₄ on its Hf atom", "formula": "Hf₃₆N₂H₄O₆₀Cl₂₄", "other_starts_relaxed_by_dft_lie_higher_by_eV": [0.38, 0.51, 1.18, 1.29], "bonded_neighbours_Å": {"Hf107": "Cl114 2.33, Cl111 2.34, Cl109 2.35, Cl113 2.56, Cl117 2.60, N121 2.35"}, "bonds_that_tie_it_to_the_surface_Å": {"Hf107": [2.56, 2.6]}, "ligands'_bonds_to_metal_atoms_Å": ["N₂H₄: N121–Hf107 2.35, N122–Hf108 2.49"], "rise_from_its_starting_place_Å": 1.31, "bader_charges_e": {"Hf107": 2.47, "N121": -0.82, "sum over the ligands": 0.11}, "gap_eV": {"r²SCAN+rVV10": 3.62, "HSE06-D3(BJ)": 4.61}, "band_edges_from_the_vacuum_eV": {"r²SCAN+rVV10": {"highest_filled": -7.61, "lowest_empty": -3.99}, "HSE06-D3(BJ)": {"highest_filled": -8.24, "lowest_empty": -3.63}}, "dipole_e_Å": 0.17, "positions_Å": "Hf107 7.16 4.21 18.96; Hf108 10.58 3.51 15.23; Cl109 8.15 2.66 20.43; Cl111 4.88 3.70 19.13; Cl113 6.90 5.78 16.96; Cl114 7.40 6.10 20.30; Cl117 7.44 2.33 17.20; N121 9.40 4.60 18.35; N122 10.24 3.62 17.69; H123 9.81 4.81 19.26; H124 9.50 5.47 17.81; H125 11.19 3.76 18.04; H126 9.94 2.70 18.02"}, {"state": "N₂H₄", "formula": "N₂H₄", "other_starts_relaxed_by_dft_lie_higher_by_eV": [0.12], "bader_charges_e": {"N1": -0.69}}, {"state": "the surface without its Hf atom and 4 Cl", "formula": "Hf₃₅O₆₀Cl₂₀", "other_starts_relaxed_by_dft_lie_higher_by_eV": [0.0, 0.34, 0.34, 0.5], "bonded_neighbours_Å": {"Cl115": "Hf94 2.48, Hf101 2.60", "O104": "Hf88 1.93, Hf101 1.98", "Hf101": "O104 1.98, O98 1.98, O77 2.00, O93 2.15, O87 2.29, Cl115 2.60", "Hf94": "O99 2.06, O85 2.11, O82 2.12, O93 2.16, O73 2.22, Cl115 2.48, Cl111 2.68", "Cl108": "Hf59 2.53, Hf89 2.55", "Cl109": "Hf95 2.54, Hf100 2.62", "Hf89": "O105 2.04, O80 2.05, O85 2.20, O83 2.25, O71 2.34, Cl114 2.38, Cl108 2.55", "Hf88": "O104 1.93, O84 2.08, O92 2.14, O79 2.20, O72 2.24, O87 2.26, Cl113 2.69"}, "gap_eV": {"r²SCAN+rVV10": 3.48, "HSE06-D3(BJ)": 4.45}, "dipole_e_Å": 0.34, "positions_Å": "Hf88 2.24 9.04 14.48; Hf89 7.80 5.41 14.71; Hf94 8.46 9.37 14.71; Hf101 5.12 10.62 14.81; O104 3.85 9.27 15.52; Cl108 5.81 6.82 13.96; Cl109 3.71 5.14 16.27; Cl115 6.57 9.03 16.29"}, {"state": "HfCl₄(N₂H₄)", "formula": "HfN₂H₄Cl₄", "bonded_neighbours_Å": {"Hf1": "Cl5 2.34, Cl4 2.34, Cl3 2.34, Cl2 2.35, N6 2.37"}, "bader_charges_e": {"Hf1": 2.44, "Cl2": -0.64, "Cl3": -0.63, "Cl4": -0.63, "Cl5": -0.63, "N6": -0.8}, "homo_lumo_gap_eV": {"r²SCAN+rVV10": 4.39, "HSE06-D3(BJ)": 5.52}, "positions_Å": "Hf1 8.53 9.79 8.05; Cl2 9.77 8.20 6.85; Cl3 6.23 9.41 8.32; Cl4 9.63 10.97 9.74; Cl5 8.44 11.48 6.43; N6 8.65 8.12 9.72; N7 8.08 6.79 9.45; H8 9.62 7.95 9.99; H9 8.21 8.44 10.58; H10 7.12 6.98 9.18; H11 8.53 6.50 8.58"}, {"state": "HfCl₄", "formula": "HfCl₄", "bonded_neighbours_Å": {"Hf1": "Cl5 2.30, Cl4 2.30, Cl2 2.30, Cl3 2.30"}, "bader_charges_e": {"Hf1": 2.39, "Cl5": -0.6}}]}, "run_times": ["r²SCAN+rVV10 relaxation in our DFT code, with the learned potential PET-MAD choosing the steps, 22 runs (115 to 126 atoms): 49 to 215 s each on 16 vCPUs (AMD EPYC, AMD EPYC 9755, Intel Xeon, Intel Xeon 6975P-C).", "r²SCAN+rVV10 single point in our DFT code, with a search for lower electronic states, 22 runs (115 to 126 atoms): 109 to 471 s each on 16 vCPUs (AMD EPYC, AMD EPYC 9755, Intel Xeon).", "search for low forms with the learned potential PET-MAD and D3(BJ), 4 runs (115 to 126 atoms): 890 to 3,883 s each on 16 vCPUs (AMD EPYC, Intel Xeon).", "search for low forms with the learned potential PET-MAD and D3(BJ), 3 runs (115 to 120 atoms): 1,703 to 2,134 s each on 32 vCPUs (AMD EPYC, Intel Xeon).", "rev-vdW-DF2 single point in our DFT code, with a search for lower electronic states, 4 runs (115 to 126 atoms): 59 to 175 s each on 16 vCPUs (AMD EPYC, AMD EPYC 9755).", "RPBE single point in our DFT code, with a search for lower electronic states, 4 runs (115 to 126 atoms): 42 to 152 s each on 16 vCPUs (AMD EPYC, AMD EPYC 9755).", "HSE06-D3(BJ) single point in our DFT code, with a search for lower electronic states (120 atoms): 22 s on one H100.", "ωB97M-V single point in our DFT code, with a search for lower electronic states (120 atoms): 77 s on one H100.", "HSE06-D3(BJ) single point in our DFT code, with a search for lower electronic states, 2 runs (115 to 126 atoms): 547 to 856 s each on 16 vCPUs (AMD EPYC, Intel Xeon).", "a run of our DFT code that needed more memory (126 atoms): 1,682 s on 16 vCPUs (AMD EPYC).", "ωB97M-V single point in our DFT code, with a search for lower electronic states (126 atoms): 2,211 s on 32 vCPUs (Intel Xeon).", "search for a molecule's low forms with the learned potential OrbMol-v2, 3 runs (5 to 11 atoms): 9 to 19 s each on 8 vCPUs (AMD EPYC, Intel Xeon).", "r²SCAN+rVV10 relaxation of a molecule in our DFT code, with the learned potential OrbMol-v2 choosing the steps, 4 runs (5 to 11 atoms): 17 to 35 s each on 16 vCPUs (AMD EPYC).", "r²SCAN+rVV10 single point of a molecule in our DFT code, with a search for lower electronic states, 4 runs (5 to 11 atoms): 27 to 75 s each on 8 vCPUs (AMD EPYC).", "rev-vdW-DF2 single point of a molecule in our DFT code, with a search for lower electronic states, 3 runs (5 to 11 atoms): 23 to 45 s each on 8 vCPUs (AMD EPYC).", "RPBE single point of a molecule in our DFT code, with a search for lower electronic states, 3 runs (5 to 11 atoms): 12 to 24 s each on 8 vCPUs (AMD EPYC).", "HSE06-D3(BJ) single point of a molecule in our DFT code, with a search for lower electronic states (6 atoms): 21 s on 8 vCPUs (AMD EPYC).", "ωB97M-V single point of a molecule in our DFT code, with a search for lower electronic states (6 atoms): 74 s on 8 vCPUs (AMD EPYC).", "HSE06-D3(BJ) single point in our DFT code, with a search for lower electronic states (115 atoms): 23 s on one H200.", "ωB97M-V single point in our DFT code, with a search for lower electronic states (115 atoms): 60 s on one H200.", "HSE06-D3(BJ) single point of a molecule in our DFT code, with a search for lower electronic states (11 atoms): 44 s on 16 vCPUs (AMD EPYC).", "ωB97M-V single point of a molecule in our DFT code, with a search for lower electronic states (11 atoms): 379 s on 16 vCPUs (Intel Xeon).", "HSE06-D3(BJ) single point of a molecule in our DFT code, with a search for lower electronic states (5 atoms): 12 s on one H100.", "ωB97M-V single point of a molecule in our DFT code, with a search for lower electronic states (5 atoms): 16 s on one H200.", "ωB97M-V single point in our DFT code, with a search for lower electronic states (115 atoms): 2,744 s on 16 vCPUs (AMD EPYC)."]}